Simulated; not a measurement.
{"formula": "NaCaLaH6", "space_group": "P3", "property": "refractive index and optical absorption", "method": {"name": "r²SCAN by independent particles, moved to HSE06's gap, without excitons, local fields, phonons or spin–orbit coupling", "program": "dft", "known_error": "In our tests on 54 crystals with direct gaps over 1.2 eV, it missed the refractive index measured below the gap by 3% on average, while Abbe numbers were about a quarter too high, and absorption near the edge was often only half the measured."}, "notes": ["r²SCAN misplaces the f levels of La, so the transitions from or to them are unreliable.", "The remaining notes are on the crystal's structure and ground state.", "The gap in r²SCAN is typically 20 to 30% too narrow, by our tests."], "caution": "Some of these results are doubtful; see the notes after them.", "structure": {"cell": {"a": 5.929, "c": 3.747}, "sites": [["Na", "1a", 0, 0, 0], ["Ca", "1b", "1/3", "2/3", 0.0534], ["La", "1c", "2/3", "1/3", 0.5481], ["H", "3d", 0.0907, 0.72, 0.5529], ["H", "3d", 0.4182, 0.0863, 0.0482]], "relaxed_in": "r²SCAN", "starting_structure": "a calculated one, made by putting other elements into a structure from the Materials Project or the Crystallography Open Database and relaxing it with the learned potential PET-OMat"}, "values": {"refractive_index_at_long_wavelengths": 2.0, "electronic_permittivity": 3.99, "refractive_index_at_589_nm": 2.07, "refractive_index_at_589_nm_by_polarisation": {"across c": 2.07, "along c": 2.08}, "birefringence_at_long_wavelengths": 0.021, "birefringence_at_589_nm": 0.013, "abbe_number": 18, "onset_of_direct_absorption_at_1_per_μm_eV": 4.49, "onset_above_band_gap_eV": 0.37, "onset_of_direct_absorption_at_10_per_μm_eV": 4.64, "direct_absorption_at_589_nm_per_μm": 0, "efficiency_of_an_ideal_solar_cell_0.5_μm_thick_by_direct_absorption_percent": 0.0}, "ground_state": {"method": "r²SCAN", "program": "dft", "energy_above_hull_meV_per_atom": 14, "magnetic_order": "none"}, "notes_on_the_results": {"notes": ["Every transition is moved up by 0.63 eV, which makes the least direct gap 4.49 eV, as in HSE06. The band gap in HSE06 is 4.12 eV, and without phonons nothing is absorbed between the two.", "The transition across r²SCAN's least direct gap, at M, is allowed: its Kane energy 2|p|²/m is 1.27 eV, as a mean over polarisations (1.9 across c and 0.00 along c).", "Some polarisation reaches 1 per μm at 4.49 eV, and at 4.64 eV all of them do, a spread of 0.15 eV. By axis, it is first reached at 4.49 eV across c and 4.64 eV along c.", "Up to 11 eV, the mean ε₂, smoothed by 0.1 eV, has peaks of 6.0 at 4.9 eV, 6.7 at 6.2 eV, 3.8 at 7.7 eV and 3.8 at 9.6 eV.", "Spin–orbit coupling, which is left out, narrows the band gap by 0.06 eV, and may move the onsets by as much.", "The onsets share the error of HSE06's gap. In our tests on crystals other than halides to which it gave 4 to 6 eV, HSE06 missed 14 measured band gaps by 0.4 eV on average, nearly always too narrow, and 28 edges of absorption by as much, either way."]}, "run_times": {"this_property": ["HSE06 single point with band energies (9 atoms, 48 k-points, bands at 4 k-points): 13 s on 16 vCPUs (Intel Xeon).", "r²SCAN single point with independent-particle optics (9 atoms, 162 k-points, 61 bands, k·p interpolation between the k-points): 40 s on 4 vCPUs (Intel Xeon).", "r²SCAN single point with independent-particle optics (9 atoms, 162 k-points, 1 k-point for the optics, 33 empty bands): 12 s on 4 vCPUs (Intel Xeon).", "Together these used 6.9 vCPU-minutes."]}}